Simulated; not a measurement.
{"formula": "TaRhSn", "space_group": "F-43m", "property": "surface energy and band edges", "of": {"face": "(1 1 1)", "terminations": ["Sn, with Rh at 0.89 Å beneath it as cut", "Ta, with Rh at 0.89 Å beneath it as cut"]}, "method": {"name": "r²SCAN on a slab", "program": "dft"}, "notes": ["The cut breaks 18.3 Ta–Sn (3.08 Å), 6.1 Rh–Sn (2.67 Å) and 6.1 Ta–Rh (2.67 Å) bonds per nm², for the two new faces together.", "The slab's two sides differ, so its energy and stress are their means, and any pair of numbers is in the order of the terminations.", "The slab is bare and stoichiometric. A learned potential (PET-OMat) chose its cut.", "The values leave out spin–orbit coupling.", "The remaining notes are on the crystal's structure and ground state.", "In an intermetallic compound, boride, carbide or silicide of a transition metal, the gap in r²SCAN can be too wide as well as too narrow.", "With spin–orbit coupling a gap in r²SCAN is usually too narrow, so it needn't be nearer the real one than the gap without."], "caution": "Some of these results are doubtful; see the notes after them.", "values": {"mean_surface_energy_J_per_m2": null, "ionisation_energy_eV": null, "electron_affinity_eV": null}, "structure": {"cell": {"a": 6.155}, "sites": [["Ta", "4a", 0, 0, 0], ["Rh", "4c", 0.25, 0.25, 0.25], ["Sn", "4b", 0.5, 0.5, 0.5]], "relaxed_in": "r²SCAN", "starting_structure": "a calculated one from the Materials Project", "slab": {"atoms": 18, "thickness_A": 21.3, "surface_cell": {"a": 4.35, "b": 4.35, "gamma": 120.0}}}, "ground_state": {"method": "r²SCAN", "program": "dft", "energy_above_hull_meV_per_atom": 0, "magnetic_order": "none"}, "notes_on_the_results": {"notes": ["As cut, the slab has an electric field inside, from a polar cut or from charge that passes between its sides, and it wasn't relaxed. Another termination of this face needn't have one. Such a field tilts a slab's levels, and makes its energy depend on its thickness. So its figures are unreliable, and none is given as a value."], "on_the_method": {"known_error": "None applies, since it gives no value."}}, "run_times": {"this_property": ["The learned potential PET-OMat, first guess at the structure, which DFT may not use (3 atoms): 7 s on 4 vCPUs (Intel Xeon).", "The learned potential PET-OMat, screening and relaxations of candidate slabs, 5 runs (at most 128 atoms): from 29 s (1 face) to 64 s (7 faces) on 16 vCPUs (Intel Xeon), summing to 3.4 min.", "r²SCAN relaxation in a fixed cell, 4 runs (cell with vacuum): from 31 s (21 atoms, 12 k-points, 5 steps) to 88 s (30 atoms, 36 k-points, 6 steps) on 4 vCPUs, summing to 3.9 min.", "r²SCAN relaxation in a fixed cell (21 atoms, 54 k-points, cell with vacuum, 5 steps): 4 s on one H100 GPU.", "r²SCAN relaxation in a fixed cell (30 atoms, 36 k-points, cell with vacuum, 5 steps): 75 s on 16 vCPUs (AMD EPYC).", "r²SCAN single point, 3 runs: from 29 s (3 atoms, 3,588 k-points) to 43 s (30 atoms, 81 k-points, cell with vacuum) on 16 vCPUs (AMD EPYC), summing to 1.7 min.", "r²SCAN single point, 3 runs: from 46 s (3 atoms, 3,510 k-points) to 75 s (3 atoms, 3,211 k-points) on 4 vCPUs, summing to 3.1 min.", "r²SCAN single point (30 atoms, 78 k-points, cell with vacuum): 5 s on one H100 GPU.", "r²SCAN relaxation in a fixed cell, 6 runs (cell with vacuum): from 36 s (42 atoms, 36 k-points, 5 steps) to 9.4 min (84 atoms, 20 k-points, 7 steps) on 16 vCPUs, summing to 23 min.", "r²SCAN single point, 15 runs: from 9 s (18 atoms, 169 k-points, cell with vacuum) to 12 min (84 atoms, 42 k-points, cell with vacuum) on 16 vCPUs, summing to 41 min.", "r²SCAN single point, 7 runs: from 5 s (6 atoms, 128 k-points) to 74 s (30 atoms, 16 k-points, cell with vacuum) on 4 vCPUs (Intel Xeon), summing to 3.1 min.", "r²SCAN single point with band energies, 2 runs (bands at 26 k-points, cell with vacuum): 2.8 min (30 atoms, 117 k-points) and 3.8 min (42 atoms, 78 k-points) on 16 vCPUs (Intel Xeon).", "r²SCAN single point with band energies, 2 runs (3 atoms, bands at 1 k-point): 4 s (6×6×6 k-mesh) and 4 s (5×5×5 k-mesh) on 4 vCPUs (Intel Xeon).", "HSE06 single point with band energies (3 atoms, 6×6×6 k-mesh, bands at 1 k-point): 16 s on 16 vCPUs (AMD EPYC).", "HSE06 single point, 4 runs (cell with vacuum): from 85 s (21 atoms, 20 k-points) to 18 min (60 atoms, 9 k-points) on 16 vCPUs (Intel Xeon), summing to 28 min.", "Together these used 29 vCPU-hours and 9 s of an H100.", "These runs were for 6 cuts of its faces together."]}}